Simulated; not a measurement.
{"formula": "BiMnSbO6", "space_group": "P-31c", "property": "effective masses", "method": {"name": "r²SCAN+U without spin–orbit coupling or phonons, as the bare bands' conductivity masses, averaged over each edge's carriers at 300 K", "program": "The DFT code and BoltzTraP2 26.3.1", "known_error": "We have no test on magnets, whose masses depend strongly on the functional and the U."}, "notes": ["A carrier's mass is the harmonic mean over directions.", "The distance to the next band is the least at one k-point, among the states within 0.1 eV of the edge.", "The masses are averaged over magnetic domains.", "Spin–orbit coupling on its heavy atoms can change the masses markedly.", "The moments are held in their order, which a real crystal may have lost at 300 K. Another order, even of nearly the same energy, can halve or double a heavy mass.", "These masses can depend strongly on the U, and with the same U two codes differed by a quarter in one of our tests. Real carriers in such a crystal may hop as small polarons, which are left out.", "The remaining notes are on the crystal's structure and ground state.", "In our tests on oxides, the gap in r²SCAN with a U missed measured ones by 0.5 eV on average, and was about as often too wide as too narrow.", "With spin–orbit coupling a gap in r²SCAN+U is usually too narrow, so it needn't be nearer the real one than the gap without.", "r²SCAN+U can choose the wrong magnetic order, or give one to a crystal that really has none."], "caution": "The crystal's structure or ground state is in some doubt; see the notes after the results.", "structure": {"cell": {"a": 5.138, "c": 9.971}, "sites": [["Bi", "2b", 0, 0, 0], ["Mn", "2c", "1/3", "2/3", 0.25], ["Sb", "2d", "2/3", "1/3", 0.25], ["O", "12i", 0.0112, 0.3765, 0.1426]], "relaxed_in": "r²SCAN+U (U = 1.7 eV on Mn)", "starting_structure": "a guess, made by putting other elements into another crystal's structure, and relaxing or resizing it with learned potentials"}, "values": {"electron_mass_mₑ": 1.4, "electron_masses_by_direction_mₑ": {"in the ab plane": 1.7, "along c": 0.97}, "electron_density_of_states_mass_mₑ": 2.6, "effective_density_of_conduction_states_at_300_K_per_cm3": 1e+20, "distance_to_the_next_conduction_band_of_its_spin_eV": 0.05, "hole_mass_mₑ": 0.58, "hole_masses_by_direction_mₑ": {"in the ab plane": 0.61, "along c": 0.52}, "hole_density_of_states_mass_mₑ": 0.55, "effective_density_of_valence_states_at_300_K_per_cm3": 1e+19, "distance_to_the_next_valence_band_of_its_spin_eV": 0.29}, "ground_state": {"method": "r²SCAN+U", "program": "dft", "energy_above_hull_meV_per_atom": 0, "magnetic_order": "antiferromagnetic"}, "notes_on_the_results": {"notes": ["The magnetic cell is twice as large as the crystal's primitive cell. That folds the bands, so the next band can be the same one, brought from another wavevector.", "The remaining notes are on the crystal's structure and ground state.", "The ground state's band edges weren't searched for again with spin–orbit coupling, so its gap with that may be too wide."]}, "run_times": {"this_property": ["r²SCAN+U single point with band energies, 7 runs (36 atoms, 128 k-points, spin-polarised): from 36 s (bands at 1 k-point) to 2.7 min (bands at 320 k-points) on 16 vCPUs (AMD EPYC), summing to 11 min.", "BoltzTraP2, band interpolation and Boltzmann transport (36 atoms, 12 bands, 524 irreducible k-points): 16 s on 4 vCPUs (AMD EPYC).", "Together these used 3.0 vCPU-hours."]}}